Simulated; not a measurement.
{"formula": "RbC2N7O6", "space_group": "P-1", "property": "surface energy and band edges", "of": {"face": "(0 0 1)", "termination": "O, with N at 1.05 Å beneath it as cut"}, "method": {"name": "r²SCAN on a slab, with HSE06 for the band edges that are marked so", "program": "dft", "known_error": "In our tests on ten faces, ionisation energies were on average 0.4 eV off in HSE06 and 0.8 in r²SCAN, and up to 1.1 and 1.7 too low (MgO), and seven faces' affinities 0.3 and 0.4 eV off on average, and up to 0.9 and 1.2; the surface energy is untested."}, "notes": ["The cut isn't flat, but goes round some atoms.", "The cut breaks 4.5 Rb–O (3.10 Å) bonds per nm², for the two new faces together.", "The slab is bare and stoichiometric. A learned potential (PET-OMat) chose its cut and starting positions, from which r²SCAN relaxed it, with its middle held. A reconstruction may have been missed.", "The remaining notes are on the crystal's structure and ground state.", "The gap in r²SCAN is typically 20 to 30% too narrow, by our tests."], "caution": "Some of these results are doubtful; see the notes after them.", "structure": {"cell": {"a": 5.901, "b": 7.608, "c": 9.955, "alpha": 84.98, "beta": 78.24, "gamma": 88.39}, "sites": [["Rb", "2i", 0.2426, 0.2029, 0.3354], ["C", "2i", 0.3396, 0.2809, 0.777], ["C", "2i", 0.4822, 0.7035, 0.3492], ["N", "2i", 0.1633, 0.1384, 0.7654], ["N", "2i", 0.2077, 0.4527, 0.8146], ["N", "2i", 0.2155, 0.6206, 0.5138], ["N", "2i", 0.2684, 0.7845, 0.5288], ["N", "2i", 0.3468, 0.5657, 0.4001], ["N", "2i", 0.4369, 0.2158, 0.9087], ["N", "2i", 0.437, 0.8411, 0.4254], ["O", "2i", 0.0009, 0.5471, 0.1684], ["O", "2i", 0.0633, 0.1671, 0.671], ["O", "2i", 0.1421, 0.0122, 0.8497], ["O", "2i", 0.3265, 0.2592, 0.0173], ["O", "2i", 0.3307, 0.5728, 0.8265], ["O", "2i", 0.3898, 0.8742, 0.1108]], "relaxed_in": "r²SCAN", "starting_structure": "a measured one from the Crystallography Open Database", "slab": {"atoms": 96, "thickness_A": 29.1, "surface_cell": {"a": 5.9, "b": 7.61, "gamma": 88.4}}}, "values": {"surface_energy_J_per_m2": 0.046, "ionisation_energy_eV": 7.63, "electron_affinity_eV": 5.02, "ionisation_energy_hse06_eV": 8.42, "electron_affinity_hse06_eV": 4.52, "gap_at_face_eV": 2.61, "tensile_surface_stress_averaged_over_directions_N_per_m": 0.1, "outer_atoms_move_out_from_slab_middle_A": {"O": -0.01}}, "ground_state": {"method": "r²SCAN", "program": "dft", "energy_above_hull_meV_per_atom": 732, "magnetic_order": "none"}, "notes_on_the_results": {"notes": ["The face is weakly bound and r²SCAN lacks long-range dispersion forces, so its surface energy may be too low."]}, "run_times": {"this_property": ["The learned potential PET-OMat, first guess at the structure, which DFT may not use (32 atoms): 18 s on 4 vCPUs (Intel Xeon).", "The learned potential PET-OMat, screening and relaxations of candidate slabs, 3 runs (at most 128 atoms): from 3.8 min (1 face) to 21 min (16 faces) on 16 vCPUs (AMD EPYC), summing to 31 min.", "r²SCAN relaxation in a fixed cell, unconverged (64 atoms, 6 k-points, cell with vacuum, 50 steps): 3.0 min on 16 vCPUs (AMD EPYC).", "r²SCAN relaxation in a fixed cell, 7 runs (cell with vacuum): from 22 s (64 atoms, 6 k-points, 8 steps) to 54 s (96 atoms, 6 k-points, 9 steps) on 16 vCPUs, summing to 4.8 min.", "r²SCAN single point, 14 runs: from 7 s (32 atoms, 36 k-points) to 31 s (96 atoms, 12 k-points, cell with vacuum) on 16 vCPUs, summing to 4.0 min.", "r²SCAN single point with band energies, 4 runs: from 8 s (32 atoms, 24 k-points, bands at 1 k-point) to 78 s (96 atoms, 12 k-points, bands at 22 k-points, cell with vacuum) on 16 vCPUs (AMD EPYC), summing to 3.5 min.", "r²SCAN single point with band energies (32 atoms, 18 k-points, bands at 1 k-point): 13 s on 4 vCPUs (AMD EPYC).", "HSE06 single point with band energies (32 atoms, 24 k-points, bands at 3 k-points): 18 s on 32 vCPUs (AMD EPYC).", "HSE06 single point, 3 runs (64 atoms, cell with vacuum): from 61 s (4 k-points) to 89 s (6 k-points) on 16 vCPUs, summing to 3.8 min.", "Together these used 13 vCPU-hours.", "These runs were for 4 cuts of its faces together."]}}